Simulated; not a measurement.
{"material": "A free film of brookite (Pbca) TiO2 with (001) faces, 6 layers of cations thick, at its crystal's own lattice, with 1 × (3 O replaced by 2 N) on each face of the cell", "series": ["A free film of brookite (Pbca) TiO2 with (001) faces, 6 layers of cations thick, at its crystal's own lattice, with both faces ended alike. What changes is the ending."], "method": "Plane-wave PAW DFT in VASP 6.6.1, with static nuclei and a 600 eV cutoff, on a neutral periodic film of Ti24O42N4 with 14 Å of vacuum and a dipole correction. It was cut from the crystal's r²SCAN+rVV10 structure (indexed on a cell of 9.167, 5.441 and 5.123 Å at 90.0°, 90.0° and 90.0°), with a face of 5.441 × 9.167 Å at 90.0°. Energies are on a 2×1 k-mesh that is shifted off Γ. Levels are on a 2×2 one with Γ, which can miss a band's edge, and so are HSE06's energies, as differences from r²SCAN+rVV10's. One-shot HSE06 is HSE06's energy and levels on r²SCAN+rVV10's orbitals, without self-consistency. There is no vibrational energy, substrate or electrode. The learned potential PET-MAD, with an electrostatic term of ours, relaxed 976 arrangements of a face on 2 cuts of the crystal, with the inside held, and then 64 whole films. With its steps, r²SCAN+rVV10 relaxed 7 structures, and this is the lowest that keeps the phase. The others ended +0.06, +0.18, +0.20, +0.24, +0.29 and +0.31 eV from it. No larger cell was searched, and no other phase unless the film fell into it. Every atom was free, with no symmetry. The other functionals' values are single points on that structure and on its crystal's. By our own marks, a film keeps its phase if at most a twentieth of its middle layers' bonds break, as few are new, and as vectors they lie within 0.35 Å of the crystal's on average. A bond that moves by over 1.2 Å counts as broken.", "known_errors": ["We have no measured energy for this sort of ending.", "The crystals' ionisation energies in HSE06, one-shot or self-consistent, against 9 from photoemission on oxides and GaN: 7% off on average (our mark is 10%), and 3 are too large in size; the changes between them are 71% off (mark 50%), and 24 of 27 go the right way. This missed our marks.", "A search with twice the effort, from another seed, found a lower form, by over 0.02 J/m², in 3 of 34 films with an ending or moved ions that keep their phase. The largest gain was 0.09 J/m², or 8% of their mean surface energy.", "The records give the forms so found, but a film with no such start may have missed as much.", "In PBEsol, Quantum ESPRESSO's energies for each area differ from VASP's by 1.1% on average, in 82 of our bare films.", "On average over the 83 of our bare TiO2 films that had both, one-shot HSE06 differs from self-consistent HSE06 by 1.2% in the energy for each area, -0.04 eV (-0.4%) in the ionisation energy and +0.40 eV (+10.1%) in the gap.", "All these functionals put the anatase, brookite and α-PbO₂-type crystals under rutile, but calorimetry has the first two 27 and 7 meV per cation over it (Ranade et al., 2002), so comparisons of TiO2's phases are biased against rutile."], "thickness_at_the_crystal's_density_nm": 1.54, "r²SCAN+rVV10_phase": "Of the 72 bonds that its middle has as cut, it has broken 0, and it has made 0 new. As vectors they lie 0.13 Å from the crystal's. The coordination there is 5.6. So it keeps its phase.", "energies": {"about": "The film's energy over that of its crystal and the gases, for the area of its two faces, so it's their mean. The cell takes up 4 NH3 and gives off 6 H2O, as free molecules at 0 K.", "surface_energy_J_per_m2": {"r²SCAN+rVV10": 2.797, "r²SCAN": 2.531, "PBEsol": 2.28, "LDA": 2.667, "one-shot HSE06": 2.254, "spread_as_percent_of_the_main_value": 19}, "the_compound's_usual_phase": "rutile (P4₂/mnm)", "the_film's_energy_over_that_phase's_crystal_and_the_gases_meV_per_cation": {"r²SCAN+rVV10": 709.8, "r²SCAN": 627.9, "PBEsol": 549.6, "LDA": 660.4, "one-shot HSE06": 542.2}, "its_own_crystal's_part_of_that_meV_per_cation": {"r²SCAN+rVV10": -15.8, "r²SCAN": -28.7, "PBEsol": -41.9, "LDA": -31.7, "one-shot HSE06": -42.7}, "coverage": "2.00 × (3 O replaced by 2 N) per nm²", "energy_of_the_change_from_the_bare_film_eV": {"for": "each (3 O replaced by 2 N)", "r²SCAN+rVV10": 4.617, "r²SCAN": 4.672, "PBEsol": 4.267, "LDA": 4.518, "one-shot HSE06": 4.557, "methods_agree_on_the_sign": "yes"}}, "r²SCAN+rVV10_stress": {"about": "The film's stress beyond its crystal's, as the mean of its two faces. It's positive where a face would shrink, and x is along the cell's first axis.", "surface_stress_N_per_m": {"xx": 0.65, "yy": -0.2, "xy": 0.27}}, "levels_eV": {"the_top's_vacuum_over_the_bottom's": {"r²SCAN+rVV10": 0.0, "r²SCAN": 0.0, "PBEsol": 0.0, "LDA": 0.0}, "about_the_edges": "Against the vacuum beside each face. The film's own edges are its last filled and first empty levels, wherever in the film they lie. The crystal's edges are those of the bulk, placed by the mean potential at the middle layers' cations, so they leave out surface states and confinement.", "the_film's_own_edges": {"r²SCAN+rVV10": {"top": {"ionisation_energy": 6.65, "electron_affinity": 4.58}, "bottom": {"ionisation_energy": 6.65, "electron_affinity": 4.59}, "gap": 2.07}, "one-shot HSE06": {"top": {"ionisation_energy": 7.13, "electron_affinity": 3.73}, "bottom": {"ionisation_energy": 7.13, "electron_affinity": 3.74}, "gap": 3.4}}, "the_crystal's_edges": {"r²SCAN+rVV10": {"top": {"ionisation_energy": 7.33, "electron_affinity": 4.61}, "bottom": {"ionisation_energy": 7.33, "electron_affinity": 4.61}, "gap": 2.72}, "one-shot HSE06": {"top": {"ionisation_energy": 8.02, "electron_affinity": 3.78}, "bottom": {"ionisation_energy": 8.02, "electron_affinity": 3.78}, "gap": 4.24}}, "change_in_the_crystal's_ionisation_energy_from_the_bare_film_as_the_faces'_mean": {"r²SCAN+rVV10": -1.5, "one-shot HSE06": -1.51, "methods_agree_on_the_sign": "yes"}}, "r²SCAN+rVV10_structure": {"about": "Coordinations are Hoppe's effective ones, with their weighted bond lengths. An anion's charge is Bader's, with its hydrogens'. A face's anions are those down to 1.2 Å under its outer layer of cations. As cut, each layer has cations at more than one height, and the spacings are between the layers' mean heights, not between single planes.", "space_group_within_0.05_A": "P-1", "its_cut_leaves_two_like_faces": true, "the_crystal": {"coordination": 5.8, "bond_A": 1.943, "bader_charge_e": 2.35, "anions": ["16 O on 3 cations at 1.96 Å, -1.18 e"]}, "layers_of_cations_from_the_top": {"coordination": [4.3, 5.1, 5.6, 5.6, 5.1, 4.3], "bond_A": [1.869, 1.94, 1.936, 1.936, 1.94, 1.869], "bader_charge_e": [2.2, 2.28, 2.34, 2.34, 2.28, 2.2]}, "spacings_between_them_A": [2.562, 2.561, 2.567, 2.561, 2.562], "their_changes_from_the_crystal's_percent": [0.0, 0.0, 0.2, 0.0, 0.0], "each_face's_anions_and_any_foreign_ones_inside": {"top": ["2 N on 3 cations at 1.92 Å, -1.41 e", "4 O on 2 cations at 1.84 Å, -1.14 e", "2 O on 3 cations at 1.99 Å, -1.20 e"], "bottom": ["2 N on 3 cations at 1.92 Å, -1.41 e", "4 O on 2 cations at 1.84 Å, -1.14 e", "2 O on 3 cations at 1.99 Å, -1.20 e"]}, "cell_A": [[5.441, 0.0, 0.0], [0.0, 9.167, 0.0], [0.0, 0.0, 29.5]], "fractional_positions": {"O": "0.9120 0.8197 0.7635; 0.4177 0.6887 0.7621; 0.8521 0.2148 0.7341; 0.4043 0.9925 0.7229; 0.8894 0.5233 0.7165; 0.6553 0.7447 0.6789; 0.8130 0.2669 0.6536; 0.6595 0.0171 0.6478; 0.1358 0.4813 0.6416; 0.6389 0.5173 0.6221; 0.1550 0.9955 0.6192; 0.9036 0.7289 0.5925; 0.3998 0.7732 0.5917; 0.1134 0.2669 0.5808; 0.5942 0.2273 0.5795; 0.3501 0.4900 0.5562; 0.8447 0.0076 0.5554; 0.8494 0.5063 0.5321; 0.3463 0.9914 0.5315; 0.6147 0.7281 0.5070; 0.1104 0.7700 0.5054; 0.8882 0.2300 0.4946; 0.3840 0.2719 0.4930; 0.6523 0.0086 0.4685; 0.1491 0.4936 0.4679; 0.1539 0.9923 0.4446; 0.6484 0.5101 0.4438; 0.4043 0.7727 0.4205; 0.8852 0.7331 0.4192; 0.5989 0.2268 0.4083; 0.0951 0.2710 0.4075; 0.8437 0.0045 0.3808; 0.3596 0.4827 0.3779; 0.8626 0.5187 0.3584; 0.3392 0.9829 0.3523; 0.1856 0.7331 0.3464; 0.3432 0.2553 0.3211; 0.1091 0.4767 0.2835; 0.5943 0.0075 0.2771; 0.1464 0.7852 0.2660; 0.5809 0.3114 0.2379; 0.0865 0.1802 0.2365", "Ti": "0.2183 0.8321 0.7383; 0.7173 0.6852 0.7364; 0.6000 0.1437 0.6977; 0.0218 0.3409 0.6962; 0.9358 0.6395 0.6483; 0.4052 0.8709 0.6456; 0.4074 0.3660 0.6202; 0.8979 0.1265 0.6072; 0.6031 0.6148 0.5644; 0.1011 0.8719 0.5604; 0.1067 0.3722 0.5261; 0.5835 0.1368 0.5232; 0.4151 0.8632 0.4768; 0.8919 0.6278 0.4739; 0.8975 0.1281 0.4396; 0.3954 0.3852 0.4356; 0.1007 0.8735 0.3928; 0.5911 0.6339 0.3799; 0.5934 0.1291 0.3545; 0.0628 0.3605 0.3517; 0.9768 0.6592 0.3038; 0.3986 0.8563 0.3023; 0.2812 0.3148 0.2636; 0.7802 0.1679 0.2617", "N": "0.1578 0.7694 0.6798; 0.3467 0.2739 0.6795; 0.6519 0.7261 0.3205; 0.8409 0.2305 0.3202"}}, "notes_on_the_results": {"doubts": ["The bare film that its change counts from lies on another cut of the crystal, so that change includes rearranging the film from one cut to the other."]}, "run_times": ["a crystal's r²SCAN+rVV10 relaxation in VASP, with steps from PET-MAD, 2 runs (12 to 24 atoms): 394 to 976 s each on 16 vCPUs (AMD EPYC, Intel Xeon).", "a search of the faces with the learned potential PET-MAD, 7 runs (70 to 72 atoms): 166 to 448 s each on 16 vCPUs (AMD EPYC, Intel Xeon).", "a film's r²SCAN+rVV10 relaxation in VASP, with steps from PET-MAD, 12 runs (70 to 72 atoms): 1,004 to 2,257 s each on 16 vCPUs (AMD EPYC, Intel Xeon).", "relaxations with the learned potential PET-MAD, 5 runs (70 to 72 atoms): 18 to 34 s each on 8 vCPUs (AMD EPYC, Intel Xeon).", "a film's single points in VASP, in r²SCAN+rVV10, r²SCAN, PBEsol and the LDA, with Bader's charges by critic2, 2 runs (70 to 72 atoms): 2,269 to 2,976 s each on 16 vCPUs (AMD EPYC, Intel Xeon).", "a film's one-shot HSE06 single point in VASP, after one in r²SCAN+rVV10, 2 runs (70 to 72 atoms): 1,292 to 1,527 s each on 32 vCPUs (Intel Xeon).", "a crystal's single points in VASP, in r²SCAN+rVV10, r²SCAN, PBEsol and the LDA, with Bader's charges by critic2, 2 runs (6 to 24 atoms): 170 to 580 s each on 8 vCPUs (AMD EPYC).", "a crystal's one-shot HSE06 single point in VASP, after one in r²SCAN+rVV10, 2 runs (24 atoms): 318 to 511 s each on 16 vCPUs (AMD EPYC).", "a crystal's single points in VASP, in r²SCAN+rVV10, r²SCAN, PBEsol and the LDA, with Bader's charges by critic2 (24 atoms): 640 s on 16 vCPUs (AMD EPYC).", "a crystal's r²SCAN+rVV10 relaxation in VASP, with steps from PET-MAD, 2 runs (6 atoms): 218 to 370 s each on 8 vCPUs (AMD EPYC, Intel Xeon).", "a crystal's one-shot HSE06 single point in VASP, after one in r²SCAN+rVV10 (6 atoms): 351 s on 8 vCPUs (AMD EPYC).", "a molecule's r²SCAN+rVV10 relaxation in VASP, and its single points in the other functionals, 2 runs (3 to 4 atoms): 344 to 457 s each on 16 vCPUs (AMD EPYC, Intel Xeon)."]}